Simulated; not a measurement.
{"material": "amorphous Sc₀.₉Ga₀.₁O₁.₅ on 4H-SiC", "family": "amorphous insulators on GaN and silicon carbide", "design": {"channel": "4H-SiC", "host": "Sc", "guest": "Ga", "share": 0.1, "nitrogen": 0}, "what": "one cell of amorphous Sc₀.₉Ga₀.₁O₁.₅", "formula": "Ga4Sc38O63", "method": "Quenched from the melt with the learned potential PET-MAD, which also gave the vibrations, and relaxed with its cell in r²SCAN (our DFT code). The gap with vibrations is from one snapshot, so its difference from the gap at rest is noisy. A gap is at Γ. It passes over one filled level for every 20 anions, and up to as many empty ones that are spread over fewer than ten atoms. Our DFT code is version 0.2.0, and VASP is version 6.6.1, in our patched build r10. PET-MAD gives forces in two ways, as the gradient of its energy and by a quicker direct prediction, which needn't agree with it. This cell was quenched with the gradient, and the glasses in the method's own check against measurements with the direct forces. The optical permittivity is from r²SCAN in VASP.", "check_against_measurements": {"summary": "Barriers for holes were compared with 18 photoemission values from three groups, mostly of simple oxides on GaN. A change of insulator within one group's values was 0.63 eV off, against 1.03 eV for predicting no change, but among the metal oxides alone it was hardly better than predicting no change. Barriers for electrons failed the same check (1.6 eV off, no better than no change), and oxynitrides, the interface's own dipole and the other properties are unchecked.", "properties": {"barrier for holes": {"bar": "missed, with an error in a change of 0.63 eV, where 0.5 was allowed and predicting no change gives 1.03", "least_change_taken_as_resolved": "0.65 eV"}}, "failed": {"barrier for electrons": "an error in a change of 1.63 eV, against a bar of 0.50 and 1.60 for predicting no change"}}, "known_limit": "Against 12 measured cases on GaN and SiC, ten of this method's conduction edges were within about 0.8 eV, as often high as low. MgO's was about 3 eV too low, and that of an oxide of Al and Ti 1.5 eV too high. So a change in the barrier for electrons between insulators was no better than predicting none.", "caveats": ["By our own rule, a cell is partly crystallised if its cations' strongest Bragg peak is over half a perfect crystal's. Glassy ones have 0.15 to 0.4 of it, and some lie between.", "The hybrid's gaps of these glasses can miss those of real films by about 2 eV either way. Silica's is 9.9 eV against a measured 8.9 (Afanas'ev and Stesmans, 2000), and MgO's barriers on GaN are 2.3 eV for holes and 0.1 for electrons, against a measured 1.2 and 2.8 (Supardan and colleagues, 2019)."], "quench_ps": 14.1, "partly_crystallised": false, "density_g_cm3": 3.757, "optical_permittivity_zz": 4.074, "gap_ev": {"r2scan": 4.289, "hse06": 5.418, "dielectric_dependent_pbe0": 6.127, "dielectric_dependent_pbe0_with_vibrations": 5.976}, "cations": {"Ga": {"anions_around": 4.5, "median_bond_angstrom": 1.88}, "Sc": {"anions_around": 5.789, "median_bond_angstrom": 2.099}}, "largest_force_left_ev_angstrom": 0.035, "structure_from_learned_potential": {"lattice_angstrom": [[10.943, 0.0, 0.0], [0.0, 10.943, 0.0], [0.0, 0.0, 10.943]], "sites_fractional": [["O", 0.3952, 0.6618, 0.3109], ["Sc", 0.2296, 0.6034, 0.5997], ["Sc", 0.1034, 0.2068, 0.2372], ["Sc", 0.7895, 0.8315, 0.7499], ["Sc", 0.7166, 0.1006, 0.6326], ["O", 0.1086, 0.26, 0.6637], ["O", 0.2048, 0.8477, 0.2712], ["Sc", 0.8151, 0.1705, 0.3853], ["O", 0.8113, 0.0186, 0.7768], ["O", 0.0635, 0.6224, 0.3036], ["Sc", 0.9691, 0.1302, 0.8021], ["O", 0.7337, 0.2814, 0.2531], ["O", 0.6157, 0.7045, 0.0046], ["Sc", 0.2295, 0.6619, 0.2241], ["O", 0.2106, 0.5486, 0.7674], ["O", 0.895, 0.3408, 0.4327], ["O", 0.0497, 0.9884, 0.7147], ["O", 0.4755, 0.1152, 0.2277], ["O", 0.0704, 0.5027, 0.5327], ["Sc", 0.0423, 0.9326, 0.2808], ["O", 0.8775, 0.1486, 0.9629], ["O", 0.7162, 0.7722, 0.2321], ["Sc", 0.324, 0.371, 0.3805], ["O", 0.682, 0.043, 0.362], ["O", 0.1127, 0.6262, 0.0402], ["O", 0.0049, 0.3513, 0.1856], ["O", 0.2492, 0.455, 0.2347], ["Sc", 0.0311, 0.4466, 0.3514], ["O", 0.3749, 0.2321, 0.5264], ["O", 0.8474, 0.4031, 0.0243], ["O", 0.6188, 0.5148, 0.4918], ["Sc", 0.5366, 0.6128, 0.8533], ["Sc", 0.1897, 0.3647, 0.805], ["Sc", 0.1985, 0.9694, 0.8167], ["O", 0.8623, 0.625, 0.0843], ["O", 0.3528, 0.6222, 0.0857], ["O", 0.3555, 0.255, 0.8174], ["O", 0.6641, 0.4799, 0.9095], ["Sc", 0.2859, 0.1771, 0.9882], ["O", 0.2902, 0.007, 0.6533], ["Sc", 0.5124, 0.1181, 0.4148], ["Sc", 0.5205, 0.354, 0.5587], ["O", 0.6321, 0.5149, 0.1979], ["O", 0.4468, 0.8539, 0.1322], ["O", 0.7309, 0.9086, 0.5838], ["O", 0.8528, 0.5663, 0.3799], ["Sc", 0.0277, 0.4605, 0.0289], ["Ga", 0.6855, 0.5482, 0.645], ["O", 0.4114, 0.7495, 0.8569], ["Sc", 0.7031, 0.094, 0.91], ["Sc", 0.9549, 0.3576, 0.6049], ["Sc", 0.8239, 0.3903, 0.8376], ["O", 0.5356, 0.042, 0.5848], ["O", 0.1594, 0.8158, 0.9071], ["Sc", 0.7211, 0.8733, 0.3942], ["Sc", 0.7184, 0.438, 0.355], ["O", 0.3774, 0.9852, 0.4028], ["Sc", 0.496, 0.8854, 0.954], ["O", 0.008, 0.4062, 0.8494], ["O", 0.368, 0.0241, 0.9141], ["Sc", 0.2672, 0.6564, 0.9132], ["Sc", 0.9728, 0.6646, 0.5081], ["O", 0.221, 0.0997, 0.1537], ["O", 0.9134, 0.7673, 0.6393], ["O", 0.1581, 0.2771, 0.3959], ["Sc", 0.4728, 0.6376, 0.4652], ["Sc", 0.5236, 0.6947, 0.1775], ["O", 0.4054, 0.4941, 0.9071], ["O", 0.3743, 0.7443, 0.5804], ["Ga", 0.0211, 0.7669, 0.9915], ["O", 0.5007, 0.3376, 0.3495], ["O", 0.556, 0.4529, 0.7129], ["Sc", 0.842, 0.244, 0.1081], ["Sc", 0.7652, 0.8152, 0.0554], ["Sc", 0.4448, 0.0928, 0.7418], ["Ga", 0.7268, 0.5284, 0.0594], ["Sc", 0.9679, 0.9376, 0.5631], ["Sc", 0.5561, 0.2642, 0.1781], ["O", 0.8489, 0.2533, 0.7217], ["O", 0.6551, 0.2397, 0.0198], ["O", 0.5981, 0.1956, 0.7794], ["Sc", 0.2618, 0.8804, 0.4951], ["Sc", 0.894, 0.6913, 0.2496], ["O", 0.4218, 0.3087, 0.0594], ["O", 0.1939, 0.3676, 0.9967], ["Sc", 0.2045, 0.153, 0.5476], ["O", 0.9504, 0.1085, 0.2518], ["O", 0.9196, 0.8347, 0.3908], ["O", 0.1342, 0.7491, 0.5353], ["O", 0.1161, 0.0053, 0.4546], ["Ga", 0.3285, 0.4503, 0.0722], ["O", 0.963, 0.841, 0.1378], ["O", 0.664, 0.9563, 0.0178], ["O", 0.3557, 0.4906, 0.5161], ["O", 0.1385, 0.1284, 0.8929], ["Sc", 0.5195, 0.3397, 0.8838], ["O", 0.644, 0.6986, 0.7123], ["O", 0.5808, 0.7801, 0.4526], ["Sc", 0.3507, 0.9769, 0.2239], ["Sc", 0.547, 0.8585, 0.6203], ["O", 0.8817, 0.095, 0.5341], ["O", 0.8778, 0.7929, 0.9067], ["O", 0.5689, 0.9431, 0.7911], ["O", 0.6598, 0.2445, 0.509], ["O", 0.8381, 0.4949, 0.6754]]}, "structure_after_r2scan": {"lattice_angstrom": [[10.807, 0.056, -0.085], [0.056, 10.836, -0.265], [-0.085, -0.265, 11.313]], "sites_fractional": [["O", 0.3983, 0.6797, 0.3077], ["Sc", 0.2307, 0.5984, 0.5993], ["Sc", 0.0982, 0.2045, 0.2303], ["Sc", 0.8145, 0.8301, 0.75], ["Sc", 0.719, 0.1096, 0.6384], ["O", 0.1214, 0.2738, 0.6533], ["O", 0.1982, 0.8516, 0.2504], ["Sc", 0.8123, 0.1699, 0.3871], ["O", 0.8036, 0.0197, 0.7811], ["O", 0.0644, 0.6193, 0.3013], ["Sc", 0.9591, 0.1234, 0.8181], ["O", 0.7314, 0.2752, 0.256], ["O", 0.6189, 0.6894, 0.0066], ["Sc", 0.2283, 0.6638, 0.223], ["O", 0.2176, 0.5478, 0.7636], ["O", 0.8888, 0.3424, 0.4327], ["O", 0.0351, 0.9765, 0.7219], ["O", 0.4598, 0.1282, 0.2514], ["O", 0.0688, 0.5032, 0.5264], ["Sc", 0.0374, 0.931, 0.2879], ["O", 0.8753, 0.13, 0.9762], ["O", 0.7138, 0.7715, 0.2299], ["Sc", 0.3274, 0.3694, 0.3683], ["O", 0.6803, 0.037, 0.3678], ["O", 0.114, 0.6294, 0.0422], ["O", 0.9987, 0.3502, 0.1831], ["O", 0.2569, 0.4553, 0.2301], ["Sc", 0.022, 0.4437, 0.3513], ["O", 0.3792, 0.2378, 0.5089], ["O", 0.8439, 0.3951, 0.0145], ["O", 0.6256, 0.523, 0.4905], ["Sc", 0.5368, 0.6033, 0.8461], ["Sc", 0.1927, 0.368, 0.8063], ["Sc", 0.1936, 0.9666, 0.8136], ["O", 0.8639, 0.616, 0.0809], ["O", 0.3536, 0.6226, 0.0875], ["O", 0.3556, 0.2517, 0.8239], ["O", 0.6602, 0.4678, 0.9037], ["Sc", 0.2801, 0.1783, 0.9882], ["O", 0.2837, 0.0156, 0.6559], ["Sc", 0.5104, 0.1055, 0.427], ["Sc", 0.5204, 0.3668, 0.5485], ["O", 0.6315, 0.511, 0.1881], ["O", 0.4459, 0.8602, 0.1273], ["O", 0.7484, 0.9163, 0.5851], ["O", 0.8534, 0.5651, 0.3677], ["Sc", 0.023, 0.4617, 0.0322], ["Ga", 0.6903, 0.5582, 0.6399], ["O", 0.4102, 0.7414, 0.86], ["Sc", 0.696, 0.0837, 0.9144], ["Sc", 0.9535, 0.351, 0.5992], ["Sc", 0.8289, 0.4007, 0.8301], ["O", 0.5353, 0.0375, 0.5942], ["O", 0.16, 0.8183, 0.9113], ["Sc", 0.7237, 0.8673, 0.3964], ["Sc", 0.7085, 0.4442, 0.3441], ["O", 0.3722, 0.9778, 0.4036], ["Sc", 0.4874, 0.8851, 0.9525], ["O", 0.0118, 0.4163, 0.8545], ["O", 0.3617, 0.0229, 0.9115], ["Sc", 0.2666, 0.6519, 0.9165], ["Sc", 0.9819, 0.669, 0.4923], ["O", 0.223, 0.1042, 0.1454], ["O", 0.923, 0.7609, 0.6294], ["O", 0.1573, 0.2768, 0.3859], ["Sc", 0.4715, 0.6422, 0.458], ["Sc", 0.5203, 0.6973, 0.1716], ["O", 0.407, 0.4895, 0.9105], ["O", 0.388, 0.7497, 0.5859], ["Ga", 0.0258, 0.7728, 0.9983], ["O", 0.5116, 0.3668, 0.3462], ["O", 0.5532, 0.4719, 0.7], ["Sc", 0.8311, 0.2465, 0.1047], ["Sc", 0.7642, 0.8104, 0.0562], ["Sc", 0.444, 0.0894, 0.749], ["Ga", 0.7197, 0.5276, 0.0516], ["Sc", 0.9628, 0.9446, 0.5615], ["Sc", 0.5515, 0.2616, 0.1873], ["O", 0.8565, 0.2517, 0.7289], ["O", 0.6486, 0.2317, 0.0297], ["O", 0.6012, 0.1947, 0.7894], ["Sc", 0.2702, 0.8852, 0.513], ["Sc", 0.8928, 0.6865, 0.243], ["O", 0.4214, 0.3051, 0.0632], ["O", 0.1935, 0.3698, 0.9959], ["Sc", 0.2077, 0.1623, 0.5359], ["O", 0.9529, 0.1027, 0.2646], ["O", 0.9196, 0.8323, 0.391], ["O", 0.1479, 0.7457, 0.5268], ["O", 0.1153, 0.0019, 0.4619], ["Ga", 0.3287, 0.4504, 0.0745], ["O", 0.9556, 0.8387, 0.1415], ["O", 0.6583, 0.9481, 0.017], ["O", 0.3549, 0.4954, 0.5035], ["O", 0.1343, 0.1296, 0.8876], ["Sc", 0.5193, 0.3305, 0.9002], ["O", 0.6601, 0.7077, 0.7214], ["O", 0.5931, 0.775, 0.464], ["Sc", 0.3439, 0.9769, 0.2256], ["Sc", 0.5625, 0.8548, 0.6282], ["O", 0.8851, 0.1108, 0.5381], ["O", 0.8806, 0.7914, 0.9119], ["O", 0.5613, 0.9441, 0.7977], ["O", 0.6526, 0.2401, 0.5143], ["O", 0.8383, 0.4895, 0.6732]]}, "run_times": ["r²SCAN and HSE06 on the channel's crystal in our DFT code (8 atoms): 8 s on 16 vCPUs (Intel Xeon).", "melt and quench of the insulator on the channel with PET-MAD, 10 runs (280 atoms): 1,095 to 1,668 s each on 16 vCPUs (AMD EPYC).", "r²SCAN relaxation of the stack in our DFT code, 10 runs (376 atoms): 184 to 478 s each on 16 vCPUs (Intel Xeon).", "melt, quench and vibrations of the glass with PET-MAD, on its energy's gradient, 6 runs (105 atoms): 3,004 to 3,501 s each on 4 vCPUs (AMD EPYC).", "r²SCAN relaxation of the glass in our DFT code, 6 runs (105 atoms): 110 to 344 s each on 16 vCPUs (AMD EPYC, Intel Xeon).", "levels of the glass in our DFT code, once with HSE06 and twice with dielectric-dependent PBE0, 6 runs (105 atoms): 232 to 474 s each on 16 vCPUs (AMD EPYC, Intel Xeon)."]}